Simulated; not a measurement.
{"formula": "Y2Ni2Ga", "space_group": "Cmmm", "property": "electric field gradients and quadrupole couplings", "method": {"name": "r²SCAN", "program": "our DFT code", "known_error": "In our tests on 74 crystals, 83 quadrupole couplings of various elements lay typically 10% from the measured ones, and within 25% four times in five, though small ones can be far off."}, "notes": ["The gradients are for atoms at rest. Vzz is the tensor's principal value of largest size. A coupling is the size of eQVzz/h, for the isotope's tabulated quadrupole moment Q (Stone, IAEA, INDC(NDS)-0833, 2021).", "The gradient at Ni is less sure than the known error says. In our repeats of gradients over 0.3 × 10²¹ V/m² that passed our other checks, our DFT code's and VASP's sizes differed by over a quarter at 17 of 48 sites of Ni and 12 of 44 of Ir, against 4% of all others."], "caution": "Some of these results are doubtful; see the notes after them.", "structure": {"cell": {"a": 3.82, "b": 13.486, "c": 3.675}, "sites": [["Y", "4i", 0, 0.1303, 0], ["Ni", "4j", 0, 0.3038, 0.5], ["Ga", "2c", 0.5, 0, 0.5]], "relaxed_in": "r²SCAN", "starting_structure": "a calculated one from the Alexandria database"}, "values": {"sites": {"Y": {"Vzz_1e21_V_per_m2": -2.41, "asymmetry": 0.43}, "Ni": {"Vzz_1e21_V_per_m2": 5.3, "asymmetry": 0.79, "isotope": "61Ni", "quadrupole_coupling_size_MHz": 20.8, "highest_NQR_line_MHz": 11.4}, "Ga": {"Vzz_1e21_V_per_m2": -7.45, "asymmetry": 0.26, "Vzz_axis": "along b (towards a neighbouring Ni)", "isotope": "69Ga", "quadrupole_coupling_size_MHz": 30.8, "highest_NQR_line_MHz": 15.6}}}, "ground_state": {"method": "r²SCAN", "program": "our DFT code", "energy_above_hull_meV_per_atom": 25, "magnetic_order": "none"}, "notes_on_the_results": {"notes": ["By Löwdin's projections, Ga's p orbital along the axis of Vzz holds 0.94 electrons, and the two across it 0.78 each on average. These counts move charge from anions to cations, so they compare only between sites with like neighbours, and to about 0.03 electron. In our tests an imbalance of under 0.2 electron followed the gradient poorly.", "At Y and Ni, a coarser mesh of k-points may change the gradient by up to a quarter, or by 0.04 × 10²¹ V/m² where it is small.", "The remaining notes are on the crystal's structure and ground state.", "The crystal lies 25 meV per atom above another structure of this formula, one from the Materials Project in space group Immm."]}, "run_times": {"this_property": ["Our DFT code, r²SCAN single point with electric field gradients (5 atoms, 4,116 k-points): 16 s on 16 vCPUs (AMD EPYC).", "Our DFT code, r²SCAN single point with electric field gradients (5 atoms, 1,944 k-points): 30 s on 4 vCPUs (AMD EPYC).", "Our DFT code, r²SCAN single point (5 atoms, 896 k-points): 27 s on 4 vCPUs (AMD EPYC).", "Together these used 8.1 vCPU-minutes."]}}